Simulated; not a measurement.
{"material": "Pb(111) on SiO₂(0001) (quartz structure)", "family": "metal films on oxides and halides", "design": {"metal": "Pb(111)", "substrate": "SiO2(0001)"}, "interface": "Pb(111) on SiO₂(0001) (quartz structure)", "metal_structure": "fcc", "model": "A clean film on a clean face, at 0 K. It is strained to a common cell with at least six of its atoms to a layer, and never to a smaller one or a multiple of that, even where the two lattices match, so it usually meets the face at many different sites. The work of adhesion is the work to part them, or twice the metal's surface energy if that is less. The contact angle follows from it by the Young–Dupré equation.", "method": "r²SCAN+rVV10 with PAW, in the DFT code. The learned potential PET-MAD searched for the face's reconstruction and the film's placing, and DFT relaxed the lowest that it found, with the ceramic's lower half held and the film's outer layers rigid. There is no dipole correction. The metal's surface energy is for the film's own strain, by r²SCAN+rVV10, with its own PAW datasets and a smooth cutoff centred on 330 eV. The crystal was strained in the plane as the film is, and its planes' spacing was relaxed. A slab of eight such planes, with one cell in the plane and so no room to reconstruct, was relaxed, and counted from that crystal. With no strain that method gives 0.45 J/m², against 0.47 at 450 eV in the DFT code. Each material's crystal and the ceramic's surface energy were calculated once beforehand, and aren't among this design's timed runs. The crystals are from the DFT code, and a surface energy whose method isn't given above is from the DFT code.", "check_against_measurements": {"summary": "The work of adhesion was compared with published wetting, mostly read at second hand (Harding 1970, Ogino 1973, Li 1992, Gladkikh 2015, and others). Nearly all is of liquid drops, whose works were divided by 0.78, the median ratio of the liquids' measured tensions to the calculated surface energies. On 46 pairs, changes were 0.73 J/m² off, against 0.84 for predicting none, but changes of substrate alone were no better than predicting none, and Fe, Co and Ni on silica came out about 1 J/m² too low. So the least change is supported only for a change of metal. A single contact angle, fitted to all pairs, does better, at 0.60. Pairs that reacted in the laboratory were left out, though some are allowed here, such as Ti on MgO. The angle was not scored, and the height and the barrier are unchecked. Three pairs that were found later, on Y₂O₃ and BaTiO₃, were missed by 0.4 to 0.6 J/m², and leave those figures nearly as they are. Only 16 of the listed crystals were compared, so the rest are unchecked, as are films of Sb, Bi and compounds.", "properties": {"work of adhesion": {"bar": "missed, with an error in a change of 0.73 J/m² where at most 0.45 was allowed, and 73% of signs right where 80% were needed", "least_change_taken_as_resolved": "0.8 J/m²"}}, "failed": {"a work of adhesion's change between two substrates": "an error in a change of 0.68 J/m², against a bar of 0.45 and 0.60 for predicting no change"}}, "caution": "Some of these results are doubtful; see the notes after them.", "work_of_adhesion_J_per_m2": 0.23, "work_to_part_J_per_m2": 0.23, "work_to_part_before_sides_relax_J_per_m2": 0.23, "work_to_part_by_PET_MAD_J_per_m2": 0.14, "given_back_as_sides_relax_J_per_m2": {"film": 0.0, "ceramic": 0.0}, "contact_angle_degrees": 119, "metal_surface_energy_J_per_m2": 0.44, "ceramic_surface_energy_mean_of_both_faces_J_per_m2": 0.79, "first_layer_above_highest_ceramic_atom_angstrom": 3.4, "first_layer_to_nearest_ceramic_atom": {"Pb–O": {"least_angstrom": 3.44, "mean_angstrom": 3.67, "film_atoms": 7, "film_atoms_near_the_least": 6, "near_means_within_angstrom": 0.35}, "Pb–Si": {"least_angstrom": 4.06, "mean_angstrom": 4.28, "film_atoms": 7, "film_atoms_near_the_least": 6, "near_means_within_angstrom": 0.35}}, "in_the_top_angstrom_of_a_cell_of_the_bare_face": "3 O and 2 Si", "area_angstrom2": 82.3, "film_principal_strains": [0.0515, 0.0515], "angle_as_laid_between_film_shortest_in_plane_bond_and_face_shortest_repeat_degrees": 19.1, "k_mesh": [3, 3, 1], "electron_barrier_with_HSE06_edges_eV": 1.91, "ceramic_HSE06_gap_on_its_mesh_eV": 7.91, "barrier_range_over_the_middle_atoms_eV": 0.09, "barrier_definition": "The bulk's HSE06 conduction edge, lined up on the electrostatic potential at the slab's middle atoms, less the slab's r²SCAN+rVV10 Fermi level. The range is the span of those atoms' line-ups. That span is between single sites of a thin, relaxed slab, and isn't the mean's error. In 173 test designs the innermost atoms alone moved the mean by at most about 0.25 eV.", "structure_relaxed_by_PET_MAD": {"cell_angstrom": [[-4.873, 8.44, 0.0], [-9.746, 0.0, 0.0], [0.0, 0.0, 36.47]], "elements": ["O", "O", "O", "O", "Si", "Si", "Si", "Si", "O", "O", "O", "O", "O", "O", "O", "O", "Si", "Si", "Si", "Si", "O", "O", "O", "O", "O", "O", "O", "O", "Si", "Si", "Si", "Si", "O", "O", "O", "O", "O", "O", "O", "O", "Si", "Si", "Si", "Si", "O", "O", "O", "O", "O", "O", "O", "O", "Si", "Si", "Si", "Si", "O", "O", "O", "O", "O", "O", "O", "O", "Si", "Si", "Si", "Si", "O", "O", "O", "O", "O", "O", "O", "O", "Si", "Si", "Si", "Si", "O", "O", "O", "O", "O", "O", "O", "O", "Si", "Si", "Si", "Si", "O", "O", "O", "O", "O", "O", "O", "O", "Si", "Si", "Si", "Si", "O", "O", "O", "O", "Pb", "Pb", "Pb", "Pb", "Pb", "Pb", "Pb", "Pb", "Pb", "Pb", "Pb", "Pb", "Pb", "Pb", "Pb", "Pb", "Pb", "Pb", "Pb", "Pb", "Pb", "Pb", "Pb", "Pb", "Pb", "Pb", "Pb", "Pb"], "positions_angstrom": [[-5.462, 6.507, 5.584], [-10.335, 6.507, 5.584], [-3.026, 2.287, 5.584], [-7.899, 2.287, 5.584], [-6.052, 7.893, 6.124], [-10.925, 7.893, 6.124], [-3.616, 3.673, 6.124], [-8.488, 3.673, 6.124], [-5.089, 0.677, 5.731], [-9.962, 0.677, 5.731], [-7.525, 4.896, 5.731], [-12.398, 4.896, 5.731], [-7.515, 8.159, 5.5], [-12.387, 8.159, 5.5], [-5.078, 3.939, 5.5], [-9.951, 3.939, 5.5], [-3.554, 0.877, 6.151], [-8.427, 0.877, 6.151], [-5.991, 5.097, 6.151], [-10.864, 5.097, 6.151], [-3.76, 3.557, 7.738], [-8.633, 3.557, 7.738], [-6.196, 7.777, 7.738], [-11.069, 7.777, 7.738], [-3.422, 0.825, 7.778], [-8.295, 0.825, 7.778], [-5.859, 5.045, 7.778], [-10.732, 5.045, 7.778], [-7.375, 8.308, 8.711], [-12.248, 8.308, 8.711], [-4.939, 4.088, 8.711], [-9.812, 4.088, 8.711], [-5.902, 2.926, 9.27], [-10.775, 2.926, 9.27], [-8.338, 7.146, 9.27], [-13.211, 7.146, 9.27], [-1.797, 0.557, 9.984], [-6.67, 0.557, 9.984], [-4.233, 4.777, 9.984], [-9.106, 4.777, 9.984], [-1.138, 1.922, 10.525], [-6.011, 1.922, 10.525], [-3.574, 6.142, 10.525], [-8.447, 6.142, 10.525], [-4.532, 1.703, 11.128], [-9.405, 1.703, 11.128], [-6.968, 5.923, 11.128], [-11.841, 5.923, 11.128], [-2.087, 2.487, 11.708], [-6.96, 2.487, 11.708], [-4.524, 6.707, 11.708], [-9.397, 6.707, 11.708], [-3.567, 2.261, 12.306], [-8.44, 2.261, 12.306], [-6.004, 6.481, 12.306], [-10.876, 6.481, 12.306], [-4.061, 3.659, 12.951], [-8.933, 3.662, 12.947], [-6.501, 7.877, 12.952], [-11.375, 7.878, 12.951], [-3.556, 1.143, 13.489], [-8.431, 1.146, 13.49], [-5.993, 5.362, 13.488], [-10.864, 5.366, 13.49], [-7.492, 8.427, 14.099], [-12.369, 8.427, 14.096], [-5.056, 4.206, 14.096], [-9.925, 4.209, 14.094], [-5.904, 2.955, 14.668], [-10.778, 2.96, 14.661], [-8.34, 7.18, 14.681], [-13.224, 7.181, 14.667], [-1.832, 0.595, 15.38], [-6.716, 0.592, 15.383], [-4.278, 4.814, 15.383], [-9.142, 4.811, 15.38], [-1.295, 2.006, 15.916], [-6.169, 1.999, 15.921], [-3.743, 6.226, 15.921], [-8.606, 6.218, 15.93], [-4.892, 1.659, 16.881], [-9.763, 1.681, 16.88], [-7.336, 5.883, 16.9], [-12.212, 5.9, 16.884], [-2.336, 2.767, 16.91], [-7.198, 2.768, 16.923], [-4.784, 6.984, 16.919], [-9.649, 6.972, 16.927], [-4.778, 1.586, 18.492], [-9.655, 1.6, 18.491], [-7.223, 5.81, 18.512], [-12.099, 5.817, 18.495], [-6.227, 1.818, 19.177], [-1.358, 1.83, 19.171], [-8.672, 6.041, 19.194], [-3.802, 6.048, 19.178], [-4.203, 0.161, 18.961], [-9.083, 0.17, 18.953], [-6.642, 4.385, 18.976], [-11.522, 4.39, 18.954], [-9.637, 7.157, 18.527], [-4.77, 7.166, 18.519], [-7.192, 2.942, 18.524], [-2.327, 2.946, 18.51], [-8.685, 2.745, 19.082], [-3.816, 2.742, 19.074], [-11.131, 6.965, 19.086], [-6.258, 6.966, 19.09], [-14.089, 9.016, 22.6], [-11.315, 6.628, 22.587], [-13.404, 12.658, 22.572], [-10.627, 10.241, 22.581], [-17.568, 7.822, 22.562], [-19.67, 13.836, 22.556], [-16.88, 11.428, 22.627], [-14.776, 11.044, 25.188], [-12.004, 8.629, 25.193], [-9.22, 6.224, 25.175], [-11.315, 12.25, 25.181], [-18.281, 9.816, 25.189], [-15.494, 7.406, 25.176], [-17.595, 13.46, 25.184], [-15.487, 13.054, 28.11], [-12.702, 10.643, 28.11], [-9.918, 8.232, 28.11], [-7.133, 5.82, 28.11], [-18.967, 11.849, 28.11], [-16.183, 9.437, 28.11], [-13.398, 7.026, 28.11], [-14.095, 9.036, 30.97], [-11.31, 6.624, 30.97], [-13.398, 12.653, 30.97], [-10.614, 10.241, 30.97], [-17.575, 7.83, 30.97], [-19.663, 13.858, 30.97], [-16.879, 11.447, 30.97]]}, "structure_relaxed_by_DFT": {"cell_angstrom": [[-4.873, 8.44, 0.0], [-9.746, 0.0, 0.0], [0.0, 0.0, 36.47]], "elements": ["O", "O", "O", "O", "Si", "Si", "Si", "Si", "O", "O", "O", "O", "O", "O", "O", "O", "Si", "Si", "Si", "Si", "O", "O", "O", "O", "O", "O", "O", "O", "Si", "Si", "Si", "Si", "O", "O", "O", "O", "O", "O", "O", "O", "Si", "Si", "Si", "Si", "O", "O", "O", "O", "O", "O", "O", "O", "Si", "Si", "Si", "Si", "O", "O", "O", "O", "O", "O", "O", "O", "Si", "Si", "Si", "Si", "O", "O", "O", "O", "O", "O", "O", "O", "Si", "Si", "Si", "Si", "O", "O", "O", "O", "O", "O", "O", "O", "Si", "Si", "Si", "Si", "O", "O", "O", "O", "O", "O", "O", "O", "Si", "Si", "Si", "Si", "O", "O", "O", "O", "Pb", "Pb", "Pb", "Pb", "Pb", "Pb", "Pb", "Pb", "Pb", "Pb", "Pb", "Pb", "Pb", "Pb", "Pb", "Pb", "Pb", "Pb", "Pb", "Pb", "Pb", "Pb", "Pb", "Pb", "Pb", "Pb", "Pb", "Pb"], "positions_angstrom": [[-5.462, 6.507, 5.584], [-10.335, 6.507, 5.584], [-3.026, 2.287, 5.584], [-7.899, 2.287, 5.584], [-6.052, 7.893, 6.124], [-10.925, 7.893, 6.124], [-3.616, 3.673, 6.124], [-8.488, 3.673, 6.124], [-5.089, 0.677, 5.731], [-9.962, 0.677, 5.731], [-7.525, 4.896, 5.731], [-12.398, 4.896, 5.731], [-7.515, 8.159, 5.5], [-12.387, 8.159, 5.5], [-5.078, 3.939, 5.5], [-9.951, 3.939, 5.5], [-3.554, 0.877, 6.151], [-8.427, 0.877, 6.151], [-5.991, 5.097, 6.151], [-10.864, 5.097, 6.151], [-3.76, 3.557, 7.738], [-8.633, 3.557, 7.738], [-6.196, 7.777, 7.738], [-11.069, 7.777, 7.738], [-3.422, 0.825, 7.778], [-8.295, 0.825, 7.778], [-5.859, 5.045, 7.778], [-10.732, 5.045, 7.778], [-7.375, 8.308, 8.711], [-12.248, 8.308, 8.711], [-4.939, 4.088, 8.711], [-9.812, 4.088, 8.711], [-5.902, 2.926, 9.27], [-10.775, 2.926, 9.27], [-8.338, 7.146, 9.27], [-13.211, 7.146, 9.27], [-1.797, 0.557, 9.984], [-6.67, 0.557, 9.984], [-4.233, 4.777, 9.984], [-9.106, 4.777, 9.984], [-1.138, 1.922, 10.525], [-6.011, 1.922, 10.525], [-3.574, 6.142, 10.525], [-8.447, 6.142, 10.525], [-4.532, 1.703, 11.128], [-9.405, 1.703, 11.128], [-6.968, 5.923, 11.128], [-11.841, 5.923, 11.128], [-2.087, 2.487, 11.708], [-6.96, 2.487, 11.708], [-4.524, 6.707, 11.708], [-9.397, 6.707, 11.708], [-3.567, 2.261, 12.306], [-8.44, 2.261, 12.306], [-6.004, 6.481, 12.306], [-10.876, 6.481, 12.306], [-4.06, 3.67, 12.924], [-8.932, 3.67, 12.922], [-6.498, 7.888, 12.925], [-11.374, 7.887, 12.926], [-3.561, 1.137, 13.474], [-8.435, 1.137, 13.474], [-5.997, 5.358, 13.474], [-10.868, 5.358, 13.475], [-7.494, 8.42, 14.087], [-12.37, 8.418, 14.087], [-5.058, 4.2, 14.084], [-9.926, 4.201, 14.085], [-5.905, 2.934, 14.607], [-10.773, 2.936, 14.611], [-8.339, 7.157, 14.62], [-13.218, 7.157, 14.62], [-1.831, 0.586, 15.355], [-6.708, 0.584, 15.356], [-4.272, 4.803, 15.356], [-9.135, 4.803, 15.354], [-1.283, 2.001, 15.896], [-6.16, 2.0, 15.893], [-3.729, 6.217, 15.902], [-8.595, 6.218, 15.901], [-4.868, 1.678, 16.818], [-9.74, 1.677, 16.825], [-7.31, 5.901, 16.838], [-12.187, 5.896, 16.833], [-2.32, 2.779, 16.863], [-7.195, 2.778, 16.862], [-4.77, 6.986, 16.873], [-9.641, 6.985, 16.868], [-4.755, 1.6, 18.443], [-9.632, 1.6, 18.45], [-7.198, 5.821, 18.464], [-12.071, 5.821, 18.458], [-6.217, 1.809, 19.092], [-1.347, 1.811, 19.097], [-8.66, 6.034, 19.111], [-3.784, 6.033, 19.111], [-4.159, 0.174, 18.871], [-9.035, 0.174, 18.878], [-6.6, 4.394, 18.884], [-11.471, 4.396, 18.885], [-9.616, 7.17, 18.48], [-4.745, 7.168, 18.486], [-7.177, 2.951, 18.475], [-2.303, 2.953, 18.477], [-8.677, 2.77, 19.007], [-3.806, 2.773, 19.001], [-11.118, 6.994, 19.01], [-6.242, 6.988, 19.025], [-13.906, 9.081, 22.528], [-11.268, 6.904, 22.522], [-13.223, 12.472, 22.508], [-10.625, 10.245, 22.501], [-17.735, 7.974, 22.493], [-19.721, 13.646, 22.488], [-17.145, 11.374, 22.535], [-14.785, 11.061, 25.069], [-12.01, 8.661, 25.196], [-9.249, 6.23, 25.067], [-11.306, 12.248, 25.186], [-18.293, 9.824, 25.19], [-15.503, 7.416, 25.026], [-17.588, 13.446, 25.073], [-15.493, 13.057, 27.852], [-12.709, 10.645, 27.852], [-9.924, 8.234, 27.852], [-7.14, 5.823, 27.852], [-18.974, 11.851, 27.852], [-16.189, 9.44, 27.852], [-13.405, 7.028, 27.852], [-14.101, 9.038, 30.712], [-11.317, 6.626, 30.712], [-13.405, 12.655, 30.712], [-10.62, 10.244, 30.712], [-17.582, 7.832, 30.712], [-19.67, 13.861, 30.712], [-16.886, 11.449, 30.712]]}, "notes_on_the_results": {"warnings": ["To fit the cell, the film's area is enlarged by over 5%. The metal's surface energy is that strained film's. The comparison with measurements used unstrained ones, so it doesn't test this one.", "The work to part, the contact angle and any cap on the work of adhesion are the strained film's too. A thick film or a drop would shed the strain, and its values would need a less strained cell."]}, "run_times": ["search of a film's placings with PET-MAD (136 atoms): 81 s on 16 vCPUs (AMD EPYC).", "r²SCAN+rVV10 relaxation of a slab, 5 runs (28 to 136 atoms): 36 to 611 s each on 16 vCPUs (AMD EPYC, Intel Xeon).", "r²SCAN+rVV10 relaxation of a joined cell (136 atoms): 572 s on 16 vCPUs (AMD EPYC).", "r²SCAN+rVV10 relaxation of a bare slab, 2 runs (108 atoms): 95 to 280 s each on 16 vCPUs (AMD EPYC, Intel Xeon).", "r²SCAN+rVV10 relaxation of a bare film in the DFT code, 2 runs (28 atoms): 66 to 129 s each on 16 vCPUs (AMD EPYC, Intel Xeon).", "r²SCAN+rVV10 single point of a crystal (9 atoms): 11 s on 16 vCPUs (Intel Xeon).", "HSE06 single point of a crystal (9 atoms): 10 s on 16 vCPUs (AMD EPYC).", "r²SCAN+rVV10 single point of a joined cell (136 atoms): 74 s on 16 vCPUs (AMD EPYC).", "r²SCAN+rVV10 relaxation of a metal's crystal and slab, 2 runs (8 atoms): 17 to 36 s each on 16 vCPUs (AMD EPYC, Intel Xeon)."]}